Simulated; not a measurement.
{"property": "hyperfine couplings of a paramagnetic defect, as ESR and ENDOR would see them", "host": "α-Al₂O₃", "formula": "Al2O3", "defect": "Ge on a site of Al next to Hf on a site of Al", "symbol": "Ge_Al–Hf_Al", "charge": -1, "spin_S": "1/2", "method": "Every coupling is calculated by DFT, and not measured, in the plane-wave PAW program VASP 6.6.1 (a patched build), with the tensors as in Szász, Hornos, Marsman and Gali (Phys. Rev. B 88, 075202). Each is under its method's name: the screened hybrid HSE06; DD-PBE0, an unscreened hybrid with a share of 1/ε∞ = 0.322 of exact exchange (with ε∞ from r²SCAN in our DFT code); the meta-GGA r²SCAN; or the GGA PBEsol. With less exact exchange a trapped carrier tends to spread further. The cell has 190 sites, on r²SCAN's lattice from our DFT code, with the Γ point alone, a cutoff of 400 eV and the PAW files Al_GW, Ge_d_GW, Hf_sv and O. The starting structure and the spin came from an earlier search over sites, shapes and spins, in r²SCAN and HSE06 in our DFT code. HSE06 relaxed it at that spin, aiming at forces under 0.05 eV/Å. Each method was then made self-consistent at that one structure and spin, from HSE06's orbitals. The contact term includes VASP's perturbative term for the core's polarisation at O, which VASP finds with a GGA's potential in every method. It leaves out the frozen core's polarisation at Al, Ge and Hf. No quadrupole coupling is given for Hf, as the field gradient there depends too much on the PAW file or on spin–orbit coupling. The calculation is scalar-relativistic, with no spin–orbit coupling, and so has no g shift and no orbital term. It has no vibrations either. Nuclear spins, moments and abundances are from EasySpin's table, after Stone (IAEA INDC(NDS)-0658 and 0650).", "lab_check": "For nuclei other than transition-metal guests' own, the method passed its check against 73 measured couplings of 45 centres: HSE06's median error in a coupling's size was 7%, with 65 within 30%. DD-PBE0's was 7%, r²SCAN's 10% and PBEsol's 19%. HSE06's median error in 16 measured quadrupole couplings' sizes was 8%, and 58 of 71 centres had the point group of their source's model. Signs weren't checked, and many of the measured values were read from abstracts or from others' tables. Another 8 measured centres have no finished calculation.", "known_error": "In tests in HSE06 on a few centres, the largest coupling of the atom with the most spin changed by up to 7% in a cell twice as large (5 centres, in SiC, AlN, Si₃N₄ and HfO₂), by up to 3% with a higher cutoff and finer grids (9 centres), and by under 1% when relaxed further (10). In the first two of those tests, weaker couplings changed by up to 11% and 6%. All of those were at the Γ point. For five more centres in smaller cells of InGaZnO₄, In₂O₃ and ZnO, three of them at a mean-value point, the higher cutoff and finer grids changed none by over 4%. In narrower gaps the spin reaches further, and the errors are larger: for Se⁺ in Si, in PBEsol, 512 sites on a mesh changed the nearest Si's coupling by about 20%, and a weaker one by over a factor of two. Each PAW file was tested on a few small radicals or free ions, against all-electron X2C in PySCF in the same functional, with the coupling's operator by our own code. Each isotope below has VASP's error in a for the worst test with s-like spin, and for the worst with pure p or d spin, whose a comes from polarisation alone, where there was such a test. Those errors are percentages of the all-electron HSE06 value, and a positive one lies on the side away from zero. With p or d spin, much of r²SCAN's and PBEsol's difference from HSE06 in a is this error in the core's treatment, so b and the atoms' spins compare the functionals more fairly. The field gradients weren't tested in that way. Quadrupole couplings of B, Zn, Ga, Ge and In may be somewhat off. Searching 61 defects again, with three times the random moves, found a lower state at 7 of their 183 stable charges (4%).", "definitions": "Couplings are for H = S·A·I, with the state's whole spin S, and include the sign of the isotope's magnetic moment. The isotropic part a is the contact term. The axial part b is half of the dipolar principal value of largest size, so an axial tensor has a + 2b along its axis and a − b across it. At g = 2, 28.0 MHz splits a line by 1 mT. Vzz is the electric field gradient's principal value of largest size, and η is |Vxx − Vyy|/|Vzz|. In the methods other than HSE06, b and Vzz are from the principal values whose axes lie nearest to HSE06's. An atom's spin is the net spin, in electrons, of all the space that is nearer to it than to any other atom, so a vacancy's is shared among its neighbours. The parts by angular momentum are those within its PAW sphere, which misses much of a diffuse orbital and can take in some of a neighbour's. Places are in Å from the defect's middle. They and the axes are in the Cartesian frame of the primitive cell below. A small v is a vacancy.", "notes": ["The quadrupole coupling of Al may be somewhat too small, through its PAW file."], "structure_in_HSE06": {"in_words": "One Hf lies 0.43 Å from a 6-fold site of Al, with 6 O at 2.00 to 2.17 Å. One Ge lies 0.48 Å from a 6-fold site of Al, with 3 O at 2.01 Å. Those two atoms are 2.70 Å apart.", "atoms_as_element_x_y_z_spin": ["Hf 0.00 0.00 1.35 0.14", "Ge 0.00 0.00 -1.35 0.45", "O 0.90 -1.61 0.57 0.02", "O -1.84 0.03 0.57 0.02", "O 0.94 1.58 0.56 0.02", "O -1.10 1.64 -1.72 0.06", "O -0.87 -1.77 -1.72 0.06", "O 1.97 0.13 -1.72 0.06", "O -0.75 1.58 2.63 0.00", "O 1.74 -0.14 2.63 0.00", "O -1.00 -1.44 2.63 0.00"]}, "spin_on_all_atoms_by_element": {"HSE06": {"Al": 0.02, "Ge": 0.45, "Hf": 0.14, "O": 0.39}, "DD-PBE0": {"Al": 0.02, "Ge": 0.45, "Hf": 0.14, "O": 0.39}, "r²SCAN": {"Al": 0.02, "Ge": 0.44, "Hf": 0.15, "O": 0.4}, "PBEsol": {"Al": 0.03, "Ge": 0.41, "Hf": 0.15, "O": 0.41}}, "isotopes": {"⁷³Ge": {"I": "9/2", "γ/2π_MHz/T": -1.49, "Q_barn": -0.19, "natural_abundance_percent": 7.73, "tests_on_radicals": {"with s-like spin": {"all_electron_a_in_HSE06_MHz": -209, "VASP's_error_percent": {"HSE06": -3, "r²SCAN": -4, "PBEsol": 0}}, "with pure p spin": {"all_electron_a_in_HSE06_MHz": -60.2, "VASP's_error_percent": {"HSE06": -12, "r²SCAN": -18, "PBEsol": 1}}, "VASP's_error_in_b_in_HSE06_percent": -1}}, "¹⁷⁷Hf": {"I": "7/2", "γ/2π_MHz/T": 1.728, "Q_barn": 3.37, "natural_abundance_percent": 18.6, "tests_on_radicals": {"with pure d spin": "none", "with s-like spin": {"all_electron_a_in_HSE06_MHz": 511, "VASP's_error_percent": {"HSE06": 10, "r²SCAN": 10, "PBEsol": 12}}, "VASP's_error_in_b_in_HSE06_percent": -7}}, "¹⁷O": {"I": "5/2", "γ/2π_MHz/T": -5.774, "Q_barn": -0.0256, "natural_abundance_percent": 0.038, "tests_on_radicals": {"with s-like spin": {"all_electron_a_in_HSE06_MHz": -275, "VASP's_error_percent": {"HSE06": 3, "r²SCAN": 15, "PBEsol": 6}}, "with pure p spin": {"all_electron_a_in_HSE06_MHz": -58.8, "VASP's_error_percent": {"HSE06": 5, "r²SCAN": 69, "PBEsol": 19}}, "VASP's_error_in_b_in_HSE06_percent": 2}}, "²⁷Al": {"I": "5/2", "γ/2π_MHz/T": 11.103, "Q_barn": 0.1466, "natural_abundance_percent": 100.0, "tests_on_radicals": {"with s-like spin": {"all_electron_a_in_HSE06_MHz": 640, "VASP's_error_percent": {"HSE06": -1, "r²SCAN": -5, "PBEsol": 0}}, "with pure p spin": {"all_electron_a_in_HSE06_MHz": -118, "VASP's_error_percent": {"HSE06": 4, "r²SCAN": 11, "PBEsol": -4}}, "VASP's_error_in_b_in_HSE06_percent": 0}}}, "about_the_shells": "No symmetry was imposed on the runs. The approximate point group has those of the crystal's operations that keep the nearby atoms within 0.07 Å (0.2 Å in a flexible network, if its bonds match), and the main spins and their couplings within 15%, in HSE06 or on a mesh if one was run. Spins and tensors are averaged over it, since the supercell and its k-point often have less symmetry than the defect. Where they split like nuclei by more than that, the group found is too low. A shell is the nuclei of one element that lie about as far from the defect's middle and whose principal values match within about 5% of the largest, by symmetry or by chance. Its values are their mean, and its place, neighbours and axis are those of one of them. Only the defect's own atoms, those with the most spin and the most strongly coupled are given, and none that lies nearly as close to the defect's image in the next cell. The values are for one frozen structure, whose spin can be gathered on fewer atoms than ESR finds. A real centre that hops or tunnels between like distortions shows their average, and one on another of the host's sites may differ.", "approximate_point_group": "C3", "shells": [{"nucleus": "⁷³Ge", "count": 1, "role": "the defect's own and the one with the most spin in HSE06", "place_Å": "0.00 0.00 -1.35", "neighbours": "3 O at 2.01 Å", "spin_on_each_atom": {"HSE06": 0.448, "DD-PBE0": 0.453, "r²SCAN": 0.441, "PBEsol": 0.415}, "spin_in_its_sphere_in_HSE06": {"s": 0.054, "p": 0.263, "d": 0.004}, "isotropic_a_MHz": {"HSE06": -167, "DD-PBE0": -172, "r²SCAN": -167, "PBEsol": -153}, "axial_b_MHz": {"HSE06": -30.6, "DD-PBE0": -31.1, "r²SCAN": -30.5, "PBEsol": -28.7}, "principal_values_in_HSE06_MHz": [-229, -137, -137], "axis_of_b_in_HSE06": "0.00 0.00 1.00", "quadrupole_coupling_eQVzz/h_MHz": {"HSE06": 145, "DD-PBE0": 151, "r²SCAN": 144, "PBEsol": 124}, "η_in_HSE06": 0.0}, {"nucleus": "¹⁷⁷Hf", "count": 1, "role": "the defect's own", "place_Å": "0.00 0.00 1.35", "from_the_nearest_atom_with_the_most_spin_Å": 2.7, "neighbours": "6 O at 2.00 to 2.17 Å", "spin_on_each_atom": {"HSE06": 0.142, "DD-PBE0": 0.14, "r²SCAN": 0.146, "PBEsol": 0.147}, "spin_in_its_sphere_in_HSE06": {"s": 0.003, "p": 0.003, "d": 0.122}, "isotropic_a_MHz": {"HSE06": 72.3, "DD-PBE0": 73.2, "r²SCAN": 69.3, "PBEsol": 69.7}, "axial_b_MHz": {"HSE06": 5.3, "DD-PBE0": 5.2, "r²SCAN": 4.59, "PBEsol": 6.18}, "principal_values_in_HSE06_MHz": [82.9, 67.1, 67.1], "axis_of_b_in_HSE06": "0.00 0.00 1.00"}, {"nucleus": "¹⁷O", "count": 3, "place_Å": "-1.10 1.64 -1.72", "from_the_nearest_atom_with_the_most_spin_Å": 2.01, "neighbours": "3 Al at 1.81 to 1.91 Å and 1 Ge at 2.01 Å", "spin_on_each_atom": {"HSE06": 0.064, "DD-PBE0": 0.065, "r²SCAN": 0.065, "PBEsol": 0.062}, "spin_in_its_sphere_in_HSE06": {"s": 0.005, "p": 0.043}, "isotropic_a_MHz": {"HSE06": -44.9, "DD-PBE0": -46.1, "r²SCAN": -48.2, "PBEsol": -41.9}, "core's_part_of_a_in_HSE06_MHz": 7.17, "axial_b_MHz": {"HSE06": -10.2, "DD-PBE0": -10.5, "r²SCAN": -10.5, "PBEsol": -9.06}, "principal_values_in_HSE06_MHz": [-65.3, -35.0, -34.5], "axis_of_b_in_HSE06": "-0.52 0.78 0.35", "quadrupole_coupling_eQVzz/h_MHz": {"HSE06": -1.97, "DD-PBE0": -2.0, "r²SCAN": -1.84, "PBEsol": -1.79}, "η_in_HSE06": 0.85}, {"nucleus": "¹⁷O", "count": 3, "place_Å": "0.93 -1.39 -3.86", "from_the_nearest_atom_with_the_most_spin_Å": 3.02, "neighbours": "4 Al at 1.86 to 1.98 Å", "spin_on_each_atom": {"HSE06": 0.031, "DD-PBE0": 0.031, "r²SCAN": 0.03, "PBEsol": 0.03}, "spin_in_its_sphere_in_HSE06": {"s": 0.002, "p": 0.01}, "isotropic_a_MHz": {"HSE06": -21.2, "DD-PBE0": -21.0, "r²SCAN": -22.2, "PBEsol": -23.2}, "core's_part_of_a_in_HSE06_MHz": 1.53, "axial_b_MHz": {"HSE06": -2.59, "DD-PBE0": -2.66, "r²SCAN": -2.84, "PBEsol": -2.39}, "principal_values_in_HSE06_MHz": [-26.3, -18.6, -18.5], "axis_of_b_in_HSE06": "-0.35 0.64 0.68", "quadrupole_coupling_eQVzz/h_MHz": {"HSE06": 2.27, "DD-PBE0": 2.28, "r²SCAN": 2.18, "PBEsol": 2.11}, "η_in_HSE06": 0.41}, {"nucleus": "¹⁷O", "count": 3, "place_Å": "-1.84 0.03 0.57", "from_the_nearest_atom_with_the_most_spin_Å": 2.66, "neighbours": "2 Al at 1.78 to 1.79 Å and 1 Hf at 2.00 Å", "spin_on_each_atom": {"HSE06": 0.022, "DD-PBE0": 0.022, "r²SCAN": 0.023, "PBEsol": 0.026}, "spin_in_its_sphere_in_HSE06": {"p": 0.01}, "isotropic_a_MHz": {"HSE06": -4.1, "DD-PBE0": -4.33, "r²SCAN": -5.52, "PBEsol": -3.39}, "core's_part_of_a_in_HSE06_MHz": 1.87, "axial_b_MHz": {"HSE06": -2.86, "DD-PBE0": -2.77, "r²SCAN": -3.0, "PBEsol": -3.2}, "principal_values_in_HSE06_MHz": [-9.82, -1.31, -1.19], "axis_of_b_in_HSE06": "-0.53 0.08 0.84", "quadrupole_coupling_eQVzz/h_MHz": {"HSE06": -3.58, "DD-PBE0": -3.61, "r²SCAN": -3.48, "PBEsol": -3.33}, "η_in_HSE06": 0.57}, {"nucleus": "²⁷Al", "count": 3, "place_Å": "-2.38 -1.38 -5.20", "from_the_nearest_atom_with_the_most_spin_Å": 4.73, "neighbours": "6 O at 1.85 to 1.98 Å", "spin_on_each_atom": {"HSE06": 0.001, "DD-PBE0": 0.001, "r²SCAN": 0.001, "PBEsol": 0.002}, "spin_in_its_sphere_in_HSE06": {"s": 0.001}, "isotropic_a_MHz": {"HSE06": 5.02, "DD-PBE0": 4.57, "r²SCAN": 5.27, "PBEsol": 7.64}, "axial_b_MHz": {"HSE06": 0.36, "DD-PBE0": 0.36, "r²SCAN": 0.36, "PBEsol": 0.36}, "principal_values_in_HSE06_MHz": [5.74, 4.7, 4.62], "axis_of_b_in_HSE06": "0.41 0.58 0.71", "quadrupole_coupling_eQVzz/h_MHz": {"HSE06": 2.31, "DD-PBE0": 2.34, "r²SCAN": 2.19, "PBEsol": 2.19}, "η_in_HSE06": 0.33}, {"nucleus": "²⁷Al", "count": 1, "place_Å": "0.00 0.00 -4.68", "from_the_nearest_atom_with_the_most_spin_Å": 3.33, "neighbours": "6 O at 1.86 to 1.99 Å", "spin_on_each_atom": {"HSE06": 0.011, "DD-PBE0": 0.01, "r²SCAN": 0.009, "PBEsol": 0.011}, "spin_in_its_sphere_in_HSE06": {"d": 0.001}, "isotropic_a_MHz": {"HSE06": -4.02, "DD-PBE0": -4.54, "r²SCAN": -3.77, "PBEsol": -0.58}, "axial_b_MHz": {"HSE06": 0.98, "DD-PBE0": 0.96, "r²SCAN": 0.89, "PBEsol": 1.05}, "principal_values_in_HSE06_MHz": [-5.0, -5.0, -2.06], "axis_of_b_in_HSE06": "0.00 0.00 1.00", "quadrupole_coupling_eQVzz/h_MHz": {"HSE06": 2.49, "DD-PBE0": 2.54, "r²SCAN": 2.39, "PBEsol": 2.33}, "η_in_HSE06": 0.0}, {"nucleus": "¹⁷O", "count": 3, "place_Å": "3.93 1.43 -1.69", "from_the_nearest_atom_with_the_most_spin_Å": 4.2, "neighbours": "4 Al at 1.81 to 2.02 Å", "spin_on_each_atom": {"HSE06": 0.002, "DD-PBE0": 0.002, "r²SCAN": 0.003, "PBEsol": 0.003}, "spin_in_its_sphere_in_HSE06": {"p": 0.001}, "isotropic_a_MHz": {"HSE06": -3.45, "DD-PBE0": -3.27, "r²SCAN": -3.89, "PBEsol": -4.76}, "core's_part_of_a_in_HSE06_MHz": 0.2, "axial_b_MHz": {"HSE06": -0.43, "DD-PBE0": -0.43, "r²SCAN": -0.46, "PBEsol": -0.45}, "principal_values_in_HSE06_MHz": [-4.32, -3.03, -3.0], "axis_of_b_in_HSE06": "0.83 0.56 -0.05", "quadrupole_coupling_eQVzz/h_MHz": {"HSE06": 2.17, "DD-PBE0": 2.17, "r²SCAN": 2.05, "PBEsol": 2.02}, "η_in_HSE06": 0.99}], "agreement_between_methods": {"about": "Each is against HSE06. The overlap is 1 − Σ|s − s′|/Σ(|s| + |s′|) over all atoms, and is 1 where their spins are the same. The counts and the mean are over the shells above that have a principal value of 5 MHz or more in HSE06, and the mean is of the changes' sizes, in the principal value whose axis lies nearest to that of HSE06's largest.", "DD-PBE0": {"overlap_of_the_atoms'_spins": 0.99, "shells_with_the_same_sign_of_a": "6 of 6", "same_strongest_shell": true, "mean_change_in_the_largest_principal_value_percent": 2}, "r²SCAN": {"overlap_of_the_atoms'_spins": 0.99, "shells_with_the_same_sign_of_a": "6 of 6", "same_strongest_shell": true, "mean_change_in_the_largest_principal_value_percent": 7}, "PBEsol": {"overlap_of_the_atoms'_spins": 0.96, "shells_with_the_same_sign_of_a": "6 of 6", "same_strongest_shell": true, "mean_change_in_the_largest_principal_value_percent": 12}}, "host_crystal": {"space_group": "R-3c", "primitive_cell_Å": ["-4.7596 0.0000 0.0000", "2.3798 -4.1219 0.0000", "-2.3798 1.3740 4.3321"], "supercell_matrix": [[-2, -3, -1], [0, 2, -1], [3, 0, -1]], "nearest_image_Å": 12.7}, "run_times": ["a rough start in PBEsol or PBEsol+U, an HSE06 relaxation, and the couplings in HSE06 and then in the three other methods, in VASP (190 atoms): 5,184 s on 16 vCPUs (AMD EPYC)."]}